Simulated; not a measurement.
{"formula": "Hf3Rh", "space_group": "P4/mmm", "property": "plasma frequency and Fermi velocity", "method": {"name": "r²SCAN", "program": "The DFT code and BoltzTraP2 26.3.1", "known_error": "In our tests on 28 metals, its plasma frequencies missed the measured ones by 13% in the median and were mostly too high, most of all in the magnets Fe and FeSn, at 1.7 and 2.6 times the measured."}, "notes": ["BoltzTraP2 interpolated the bands from 594 irreducible k-points. The sums over the Fermi surface are at 300 K, without spin–orbit coupling. The plasma frequency is Drude's, unscreened. All electrons are taken to have one mean free path λ, which isn't calculated. Correlations that make electrons heavier are left out."], "values": {"plasma_frequency_eV": 4.2, "rms_fermi_velocity_1e5_m_per_s": 3.73, "resistivity_times_mean_free_path_1e-16_ohm_m2": 11.1, "lowest_plasma_frequency_eV": 3.93, "highest_plasma_frequency_eV": 4.33, "resistivity_times_mean_free_path_along_best_axis_1e-16_ohm_m2": 10.6, "resistivity_times_mean_free_path_along_worst_axis_1e-16_ohm_m2": 12.0}, "structure": {"cell": {"a": 3.265, "c": 7.331}, "sites": [["Hf", "1a", 0, 0, 0], ["Hf", "2h", 0.5, 0.5, 0.2802], ["Rh", "1b", 0, 0, 0.5]], "relaxed_in": "r²SCAN", "starting_structure": "a calculated one from the Alexandria database"}, "ground_state": {"method": "r²SCAN", "program": "dft", "energy_above_hull_meV_per_atom": 30, "magnetic_order": "none"}, "notes_on_the_results": {"notes": ["The plasma frequency is 4.33 eV in the ab plane and 3.93 along c, with a root mean square of 4.20. On their own k-mesh, these sums have 0.95 states per eV and atom at the Fermi level.", "The resistivity times λ is 10.6 × 10⁻¹⁶ Ω m² in the ab plane and 12.0 along c, with a harmonic mean of 11.1."]}, "run_times": {"this_property": ["r²SCAN single point with band energies, 5 runs (4 atoms, 576 k-points): from 11 s (bands at 105 k-points) to 20 s (bands at 320 k-points) on 4 vCPUs (AMD EPYC), summing to 85 s.", "BoltzTraP2, band interpolation and Boltzmann transport, 3 runs (4 atoms, 6 bands): from 6 s (105 irreducible k-points) to 8 s (594 irreducible k-points) on 4 vCPUs (AMD EPYC), summing to 20 s.", "Together these used 7.0 vCPU-minutes."]}}